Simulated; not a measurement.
{"formula": "Pd6GeSb", "space_group": "P4/mmm", "property": "Bader charges", "method": {"name": "r²SCAN, with Bader's analysis of the density", "program": "our DFT code", "known_error": "In our tests on over 100 crystals, our DFT code's and VASP's mean charges of an element differed by 0.01 e in the median, and by about 0.3 e at most, in perchlorates, where our DFT code's match a calculation with all the electrons."}, "notes": ["Sites are numbered by element in the order of the structure's list, and are given only where an element's atoms differ by 0.05 e or more.", "A Bader charge is not an oxidation state: in a salt it's usually smaller, and in an alloy it also counts how the atoms share the space.", "Our own script averages the atoms' charges, and gives any maximum of the density on a bond between two like atoms of a non-metal or metalloid to those atoms.", "Electrons between the atoms, as in an electride, count as an atom's unless the density has a maximum there.", "The values leave out spin–orbit coupling."], "structure": {"cell": {"a": 3.972, "c": 7.873}, "sites": [["Pd", "1a", 0, 0, 0], ["Pd", "1b", 0, 0, 0.5], ["Pd", "4i", 0, 0.5, 0.2413], ["Ge", "1c", 0.5, 0.5, 0], ["Sb", "1d", 0.5, 0.5, 0.5]], "relaxed_in": "r²SCAN", "starting_structure": "a calculated one from the Alexandria database"}, "values": {"mean_charges_e": {"Pd": -0.19, "Ge": 0.47, "Sb": 0.65}, "charges_of_unlike_sites_e": {"Pd1": -0.15, "Pd2": -0.22, "Pd3": -0.19}, "mean_basin_volumes_Å3": {"Pd": 15.6, "Ge": 13.8, "Sb": 17.1}}, "ground_state": {"method": "r²SCAN", "program": "our DFT code", "energy_above_hull_meV_per_atom": 83, "magnetic_order": "none"}, "run_times": {"this_property": ["Our DFT code, r²SCAN single point with Bader charges (8 atoms, 810 k-points): 24 s on 4 vCPUs (AMD EPYC)."]}}